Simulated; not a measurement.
{"formula": "GdCdTiSbO7", "space_group": "Imma", "property": "Mössbauer parameters", "of": {"nucleus": "121Sb"}, "method": {"name": "r²SCAN", "program": "dft", "known_error": "In our tests its isomer shifts missed 16 measured ones by 0.5 mm/s on average, and its quadrupole couplings missed 83 measured ones of various elements, three of them Sb's, by 10% in the median."}, "notes": ["The parameters are for atoms at rest. Velocities are for the γ ray of 37.13 keV. The coupling is eQVzz, for the ground level's tabulated quadrupole moment Q of −543 mb (Stone, IAEA, INDC(NDS)-0833, 2021).", "The hyperfine field rests on the calculated magnetic order, leaves out its orbital and dipolar parts, and isn't given as a value. At Sb in Pd₂MnSb it was 15% too large (Phys. Rev. C 13, OSTI 7362589).", "The isomer shift is against InSb, from the density at the nucleus by a straight line that is fitted to the measured shifts of 16 sites. In our tests that line put InSb itself at +0.47 mm/s, and not at zero. How well it ranks similar crystals hasn't been tested.", "Spin–orbit coupling is left out, which can move the gradients at and beside Gd and Sb. In our tests it moved some heavy elements' by next to nothing, and Bi's in Bi₂Se₃ by over half.", "The gradients are those of the magnetic state, whose order, uneven filling of the orbitals or slight distortion can give a site a gradient or an asymmetry that the structure's symmetry forbids.", "The remaining notes are on the crystal's structure and ground state.", "In a wide-gap oxide of Ti, V, Nb, Ta, Mo or W, the gap in r²SCAN is typically 0 to 15% below the measured edge of absorption, by our tests.", "r²SCAN can choose the wrong magnetic order, or give one to a crystal that really has none."], "structure": {"cell": {"a": 7.156, "b": 7.381, "c": 10.197}, "sites": [["Gd", "4a", 0, 0, 0], ["Cd", "4c", 0.25, 0.25, 0.25], ["Ti", "4d", 0.25, 0.25, 0.75], ["Sb", "4b", 0, 0, 0.5], ["O", "4e", 0, 0.25, 0.1266], ["O", "4e", 0, 0.25, 0.4222], ["O", "4e", 0, 0.25, 0.8234], ["O", "16j", 0.203, 0.0567, 0.6223]], "relaxed_in": "r²SCAN", "starting_structure": "a calculated one from the Materials Project"}, "values": {"sites": {"Sb": {"isomer_shift_mm_per_s": 8.39, "quadrupole_coupling_mm_per_s": -3.29, "Vzz_1e21_V_per_m2": 7.5, "asymmetry": 0.56, "Vzz_axis": "towards a neighbouring O", "contact_hyperfine_field_T": null}}}, "ground_state": {"method": "r²SCAN", "program": "dft", "energy_above_hull_meV_per_atom": 0, "magnetic_order": "antiferromagnetic"}, "notes_on_the_results": {"notes": ["At Sb the calculation gives a contact hyperfine field of size 1.0 T.", "By Löwdin's projections, Sb's valence shell holds 0.97 s and 1.78 p electrons, of which the p orbital along the axis of Vzz holds 0.60 electrons, and the two across it 0.59 each on average. These counts move charge from anions to cations, so they compare only between sites with like neighbours, and to about 0.03 electron. In our tests an imbalance of under 0.2 electron followed the gradient poorly. In a few test crystals an s electron was worth about −19 mm/s of shift, and a p electron +1."]}, "run_times": {"this_property": ["r²SCAN single point with electric field gradients (22 atoms, 144 k-points, spin-polarised): 68 s on 16 vCPUs (Intel Xeon).", "r²SCAN single point (22 atoms, 144 k-points, spin-polarised): 55 s on 16 vCPUs (Intel Xeon).", "Together these used 33 vCPU-minutes."]}}